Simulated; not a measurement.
{"step": "MoO2(CH3)I* + H* → MoO2I* + CH4*", "face": "Mo(110)", "about": "Part of a network of reactions for the thermal atomic layer deposition of Mo on itself. The slab was cut from the crystal at rev-vdW-DF2's lattice (a = 3.149 Å), and is 6.7 Å thick, with its lowest 50% of atoms held. In rev-vdW-DF2's tests of this slab with Cl, CO and an adatom, a finer k-mesh than the energies' moved an energy of adsorption by up to 0.03 eV (1.5%), a wider cell (where the site was the same) by 0.02 eV (0.8%), and more held layers by 0.02 eV (0.9%), where the percentages are of those energies' mean size. ", "method": "Plane-wave PAW DFT in our DFT code. rev-vdW-DF2 made the structures and vibrations, from starts that learned potentials proposed, and r²SCAN+rVV10, optB88-vdW and RPBE are single points on those structures. optB88-vdW is close kin to rev-vdW-DF2, so their agreement shows little, and RPBE has no dispersion, so it binds large fragments too weakly. A star marks what is adsorbed. Each fragment is alone in its cell on a clean face, where a film that grows is crowded and rough. Energies are electronic, with no zero-point energy unless they say so. The slab is Mo64, with its lowest 32 atoms held, in a cell of 1.12 nm² by 25 Å, with a dipole correction. Its k-mesh is 2×2 shifted for structures and 3×3 for energies, which are extrapolated from a Gaussian smearing of 0.2 eV. Each energy had a search for lower electronic states. rev-vdW-DF2's also tested for a magnet, and the other methods have spin only where it found one. Wavenumbers are with the slab held still, so by the reduced mass the stretch of a bond to one of its atoms is too low, by up to about half where that atom is much the lighter. Reactants and products are each at their lowest found, and apart, from runs that aren't among those timed here. Atoms count as bonded within 1.22 times the sum of their covalent radii plus 0.1 Å, and hollows of different stacking aren't told apart.", "search": "The learned potential PET-MAD began 18 scans and 40 guesses with the bonds half made, and refined the lowest, which it also tried at 24 other places. Another learned potential climbed from 32 copies of the lowest tops. DFT tried 3 of the lowest paths, and a lower one may exist. Moves between sites and conformers are taken to be faster than the step. One calculator jumped between all these structures, which is the likely cause of any warning on its trajectory's energy.", "known_errors": ["Against 15 barriers of small molecules on Ru, Rh, Ir and NiAl, derived from measurements (three are those of functionals that match molecular beams, one of them RPBE), the mean absolute error was 0.41 eV (46% of the mean size) in rev-vdW-DF2, 0.50 (55%) in r²SCAN+rVV10, 0.35 (39%) in optB88-vdW and 0.16 (18%) in RPBE. On average rev-vdW-DF2 put the 7 from the gas 0.56 eV (77%) too low, the 5 splittings on the surface 0.29 eV (31%) too low and the 3 recombinations 0.28 eV (22%) too high. In rev-vdW-DF2, 29 differences between them of over 0.2 eV (0.87 on average) were 58% off, and 86% had the right sign. So rev-vdW-DF2 missed our pass mark (0.2 eV and 25%, with differences under 50% off and 85% right in sign). RPBE met it. Trends between faces are barely tested. No measured case had a halogen, a precursor or a large ligand, or was on Mo or a silicide.", "In all 26 whole reactions that were checked against tabulated enthalpies (of metal halides, carbonyls and RuO₄), all four methods put the way from the gaseous precursor to the film too far uphill, by a mean 1.6 to 1.9 eV a molecule (47% to 57% of the mean size). Their spread doesn't show this error, and how it's shared among the steps is unknown.", "A random 162 steps were searched again on PET-MAD alone, about three times as hard and from another seed. In rev-vdW-DF2 its top was over 0.1 eV lower (about 14% of a typical barrier) in 24, and that much higher in 11. Only 10 of the lower ones were converged saddles that lead to the products, and those were at most 0.5 eV lower.", "As a test of the program alone, VASP made r²SCAN+rVV10 single points on the same structures for 1099 steps of smaller fragments without spin. Its barriers differed from our DFT code's by a mean 0.004 eV (0.6% of their mean size), and by at most 0.03."], "outcome": "The top is a saddle that was converged on DFT's forces, with a negative curvature along its mode. DFT relaxations from its two sides gave the structures before and after it. Those could stop at 0.05 eV/Å, so either may be a shelf and no true minimum. It's the highest point of a path of several stages, not all of which DFT followed.", "top_above_the_reactants_eV": {"rev-vdW-DF2": 0.71, "r²SCAN+rVV10": 0.75, "optB88-vdW": 0.68, "RPBE": 0.48, "range": "0.27 eV, 41% of their mean size (0.07 eV without RPBE)"}, "reaction_energy_eV": {"rev-vdW-DF2": 0.22, "r²SCAN+rVV10": 0.36, "optB88-vdW": 0.1, "RPBE": -0.25, "range": "0.61 eV, 262% of their mean size (0.26 eV without RPBE)", "signs": "differ, but only by RPBE's"}, "rates": {"about": "By transition-state theory, at kT/h over the highest in free energy of the top and the two sides, with no tunnelling, diffusion or count of equivalent paths. Where two fragments meet, a constant is per site, and is to be multiplied by both coverages. The adsorbate's atoms vibrate harmonically on a rigid slab, with imaginary modes and those under 50 cm⁻¹ raised to that, which understates the entropy of what is loosely bound.", "°C": [200, 300, 400], "forward": {"rev-vdW-DF2_zero_point_change_to_the_top_eV": -0.01, "rev-vdW-DF2_prefactor_over_the_top_at_300_°C_per_s": "6.7e+13", "log10_rate_constant_per_s": {"rev-vdW-DF2": [6.3, 7.7, 8.7], "r²SCAN+rVV10": [5.8, 7.3, 8.3], "optB88-vdW": [6.6, 7.9, 8.9], "RPBE": [8.7, 9.6, 10.3], "range": [2.9, 2.3, 2.0], "range_without_RPBE": [0.8, 0.6, 0.6]}}, "backward": {"rev-vdW-DF2_zero_point_change_to_the_top_eV": -0.12, "rev-vdW-DF2_prefactor_over_the_top_at_300_°C_per_s": "9.9e+09", "log10_rate_constant_per_s": {"rev-vdW-DF2": [6.2, 6.8, 7.3], "r²SCAN+rVV10": [7.1, 7.6, 7.9], "optB88-vdW": [5.2, 6.0, 6.6], "RPBE": [3.5, 4.6, 5.4], "range": [3.6, 3.0, 2.5], "range_without_RPBE": [1.9, 1.6, 1.3]}}}, "in_rev-vdW-DF2": {"apart": {"MoO2(CH3)I*": "Mo to 4 Mo; C to 2 Mo; H to 1 Mo; I to 3 Mo; O to 2 Mo; O to 3 Mo", "H*": "H to 3 Mo", "MoO2I*": "Mo to 4 Mo; I to 3 Mo; O to 3 Mo (×2)", "CH4*": "no bond to the slab"}, "along_the_path": {"before": {"eV_against_the_top_on_the_structures_mesh": -0.47, "parting_Mo1–C2_Å": 2.15, "forming_C2–H9_Å": 2.68, "bonded": "Mo to 4 Mo; I to 3 Mo; O to 3 Mo (×2); H to 3 Mo"}, "top": {"eV_against_the_top_on_the_structures_mesh": 0.0, "parting_Mo1–C2_Å": 2.23, "forming_C2–H9_Å": 1.5, "bonded": "Mo to 4 Mo; I to 3 Mo; O to 3 Mo (×2); H to 1 Mo"}, "after": {"eV_against_the_top_on_the_structures_mesh": -0.3, "parting_Mo1–C2_Å": 2.55, "forming_C2–H9_Å": 1.14, "bonded": "Mo to 4 Mo; I to 3 Mo; O to 3 Mo (×2)"}}, "at_the_top": {"bonds_to_the_slab_Å": {"Mo1–Mo(s)": [2.52, 2.56, 2.82, 3.03], "I6–Mo(s)": [2.91, 2.92, 3.11], "O7–Mo(s)": [2.1, 2.1, 2.29], "O8–Mo(s)": [2.1, 2.13, 2.16], "H9–Mo(s)": [2.15]}, "own_bonds_Å": {"Mo1–C2": 2.23, "C2–H3": 1.1, "C2–H4": 1.12, "C2–H5": 1.1, "Mo1–I6": 2.96, "Mo1–O7": 2.16, "Mo1–O8": 2.13, "Mo1–H9": 1.84}, "bader_charge_e": -2.08, "bader_charges_e": {"Mo1": 0.85, "C2": -0.28, "H3": 0.03, "H4": 0.0, "H5": 0.03, "I6": -0.4, "O7": -1.1, "O8": -1.12, "H9": -0.1}, "work_function_eV": {"clean": 4.84, "with_it": 4.16}, "d_band_centre_of_the_bonded_atoms_when_clean_eV": -0.21, "largest_move_of_a_slab_atom_Å": 0.14, "wavenumbers_cm-1": "883i 41 65 94 109 124 144 175 199 214 292 316 341 359 419 426 449 468 808 859 1189 1348 1405 1559 2775 2982 3041", "structure_Å": "Mo1 0.00 0.00 1.94; C2 -1.67 -0.11 3.43; H3 -2.02 -1.05 3.87; H4 -0.89 0.33 4.10; H5 -2.50 0.60 3.34; I6 1.00 -2.73 2.49; O7 -0.52 2.04 1.45; O8 2.01 0.45 1.37; H9 -1.73 -0.62 2.02; Mo(s) -1.12 -1.23 0.04; Mo(s) -2.00 1.37 0.13; Mo(s) 1.70 -1.26 0.08; Mo(s) 0.79 1.38 -0.06; Mo(s) -0.18 -3.79 0.04; Mo(s) 2.60 -3.86 0.08; Mo(s) -0.22 3.86 0.10; Mo(s) 3.48 1.28 0.08"}}, "notes_on_the_results": {"doubts": ["MoO2I* is 0.47 eV higher in rev-vdW-DF2 in the lowest pose found with no bond past the usual limit."]}, "run_times": ["a search for a fragment's poses with the learned potential PET-MAD (72 atoms): 486 s on 16 vCPUs (Intel Xeon).", "a search for a step's saddles with the learned potential PET-MAD (73 atoms): 1,201 s on 16 vCPUs (Intel Xeon).", "rev-vdW-DF2 search for a saddle and its ends in our DFT code, with the learned potential PET-MAD choosing the steps, 2 runs (73 atoms): 506 to 3,401 s each on 16 vCPUs (AMD EPYC).", "rev-vdW-DF2 relaxation of a slab in our DFT code (64 atoms): 29 s on 16 vCPUs (AMD EPYC).", "rev-vdW-DF2 single point on a slab in our DFT code, with a search for lower electronic states, 3 runs (64 to 73 atoms): 20 to 615 s each on 16 vCPUs (AMD EPYC, Intel Xeon).", "r²SCAN+rVV10 single point on a slab in our DFT code, with a search for lower electronic states, 2 runs (64 to 73 atoms): 166 to 254 s each on 16 vCPUs (AMD EPYC, Intel Xeon).", "optB88-vdW single point on a slab in our DFT code, with a search for lower electronic states, 2 runs (64 to 73 atoms): 41 to 89 s each on 16 vCPUs (AMD EPYC, Intel Xeon).", "RPBE single point on a slab in our DFT code, with a search for lower electronic states, 2 runs (64 to 73 atoms): 45 to 233 s each on 16 vCPUs (AMD EPYC, Intel Xeon).", "searches for saddles and their ends with a learned potential, and not DFT (73 atoms): 31 s on one shared H100.", "rev-vdW-DF2 force constants of an adsorbate by finite differences in our DFT code, 2 runs (73 atoms): 300 to 628 s each on 16 vCPUs (AMD EPYC, Intel Xeon)."]}